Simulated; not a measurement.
{"formula": "AcFeIrO6", "space_group": "P312", "property": "magnetic ground state among collinear orders", "method": {"name": "r²SCAN+U (U = 2.5 eV on Fe)", "program": "dft", "known_error": "On oxides and halides with a U in our tests, it told rightly whether a magnet has a net moment or is an antiferromagnet in 158 of 184, missed measured ordered moments by 0.3 μB on average, and gave an order to 10 of 11 that really have none."}, "notes": ["The moments are spins alone, and a site's is that within a sphere whose radius is about 0.4 of its atom's shortest bond. That holds only a third to three quarters of a 4d or 5d ion's spin.", "The values with spin–orbit coupling rest on a further run, with no atom moved and the spins started along c. All the others leave it out.", "The magnetic orders were compared without spin–orbit coupling, which is strong on Ir, and can change which is lowest."], "caution": "Some of these results are doubtful; see the notes after them.", "values": {"magnetic_order": "antiferromagnetic", "kind_of_order_is_decided_in_this_method": true, "net_moment_μB_per_formula_unit": 0.0, "site_moments_μB": {"Fe": [3.94, -3.94], "Ir": [1.12, -1.12], "O": [0.08, -0.08]}, "with_spin_orbit": {"sizes_of_spin_moments_μB": {"Fe": 3.93, "Ir": 1.06}}, "without_it_on_the_same_k_points": {"sizes_of_spin_moments_μB": {"Fe": 3.94, "Ir": 1.12}}, "list_of_orders": [{"order": "the ground state's order (spins opposed in all of the Fe–Ir pairs at 3.02 Å, all of the Fe–Fe pairs at 5.37 Å and all of the Fe–Ir pairs at 6.03 Å)", "energy_meV_per_magnetic_atom": -69}, {"order": "Fe opposed to Ir (spins opposed in all of the Fe–Ir pairs at 3.02 Å, none of the Fe–Fe pairs at 5.37 Å and all of the Fe–Ir pairs at 6.03 Å)", "energy_meV_per_magnetic_atom": -64}, {"order": "spins opposed in 2/3 of the Fe–Ir pairs at 3.02 Å, half of the Fe–Fe pairs at 5.37 Å and 1/3 of the Fe–Ir pairs at 6.03 Å", "energy_meV_per_magnetic_atom": -58}, {"order": "parallel spins", "energy_meV_per_magnetic_atom": 0}]}, "structure": {"cell": {"a": 5.231, "c": 5.31}, "sites": [["Fe", "1a", 0, 0, 0], ["Ac", "1d", "1/3", "2/3", 0.5], ["Ir", "1e", "2/3", "1/3", 0], ["O", "6l", 0.345, 0.0495, 0.7959]], "relaxed_in": "r²SCAN+U (U = 2.5 eV on Fe)", "starting_structure": "a calculated one from the Alexandria database"}, "ground_state": {"method": "r²SCAN+U", "program": "dft", "energy_above_hull_meV_per_atom": 0}, "notes_on_the_results": {"notes": ["By their coarse meshes of k-points, the list's energies can be several meV off.", "Spins are opposed in all of the Fe–Ir pairs at 3.02 Å.", "This is the lowest state found from 15 collinear starts. The list's distances and energies, per Fe or Ir atom, are from rougher runs with fewer k-points, on the structure relaxed from parallel spins. With the two compared states relaxed and with the full k-points, this state lies 79 meV per Fe or Ir atom below parallel spins. The list leaves out further states, from −57 up.", "The crystal has moments on Ir, which has no U, and in our tests on such compounds the gap in r²SCAN+U was typically a third of HSE06's."]}}